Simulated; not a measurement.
{"material": "amorphous SiO₂/largely crystalline HfO₂ with an oxide layer of 50% Ra and 50% Zr, at 10.9×10¹⁴ cations/cm²", "family": "thinner and thicker dipole layers between amorphous silica and largely crystalline hafnia", "design": {"dopant": "Ra", "codopant": "Zr", "share": 50, "cations": 12}, "added_cations_1e14_per_cm2": {"Ra": 5.44, "Zr": 5.44}, "method": "Learned potentials made this structure. NEP89 quenched the two films, and PET-MAD relaxed them, and then, with every mass set to 25 u, melted the middle of the stack at 5000 K, held it at 3200 K for 4.5 ps, cooled it to 1400 K in 9 ps and then to 100 K, and relaxed it. r²SCAN at 500 eV (PAW, Γ point, dipole correction) then relaxed it for up to 12 steps, towards 0.12 eV/Å. Atoms tagged 0 stayed where the potentials put them, and those tagged 2 moved as one body. The undoped stacks' and crystalline oxides' values were calculated beforehand in the DFT code, with the same PAW files. A threshold shift is the vacuum step of a blank, which is the same stack with a layer of HfO₂, less this stack's. The blank's layer has as many cations as this one. What HSE06 adds to the blank is taken from a blank with eight. No cell was tested for whether bonds still join the silica to the hafnia.", "check_against_measurements": "At this dose the method failed its check. With La, Al and Y, mean shifts from the blank were 0.37 V off, where predicting no shift gives 0.29, though the three came out in the measured order. From the stack with no layer, which wasn't the check's zero, they were 0.20 V off. The measured values were interpolated or scaled from other doses, and the other elements and quantities are unchecked at this one. No measured shift was compared for Ra. No measured shift was compared for Zr.", "limits": "There is no silicon channel, gate metal or fixed charge, and the layer was put at the interface by hand. The potentials have no explicit long-range electrostatics. PET-MAD's energies favour large dipoles more than r²SCAN's do, so it probably exaggerates differences between layers. The slab's free faces can set its gap. The melt's height is fixed by an assumed volume for each oxide, which the added thickness mostly repeats.", "note": "This is one small glass. Its step scatters from glass to glass by 0.6 to 1.2 V, depending on the layer, so only the mean of many is a prediction. A state's shares are as the DFT code divides it among the atoms, and another division would give other shares.", "zero_of_the_shifts": "The blank only adds HfO₂ to HfO₂, which should shift nothing, yet its vacuum step lies 0.41 ± 0.05 V from that of the stack with no layer, for an unknown cause. So the zero of these shifts is unsure by about that much, and those from the blank were mostly more negative than the measured ones.", "threshold_shift_of_all_cells_V": {"mean": -0.946, "standard_error": 0.072, "cells": 127, "mean_from_the_stack_with_no_layer": -0.534}, "r2SCAN": {"vacuum_step_hafnia_less_silica_eV": 0.376, "slab_gap_eV": 3.232, "highest_filled_state_shares": {"Si": 0.0, "O": 0.94, "Hf": 0.05, "Zr": 0.0, "Ra": 0.01}, "lowest_empty_state_shares": {"Si": 0.1, "O": 0.44, "Hf": 0.0, "Zr": 0.45, "Ra": 0.01}, "threshold_shift_V": -2.228, "largest_force_left_eV_per_angstrom": 0.104, "dopants": {"Ra": {"effective_coordination_number": 6.2, "oxygen_bond_angstrom": 2.795, "share_of_its_oxygens_on_Si": 0.23, "share_of_its_oxygens_on_Hf": 0.63}, "Zr": {"effective_coordination_number": 4.0, "oxygen_bond_angstrom": 1.996, "share_of_its_oxygens_on_Si": 0.36, "share_of_its_oxygens_on_Hf": 0.41}}, "Si_O_Si_bridges": 43, "oxygens_on_one_Si": 10, "O_O_bonds": 0}, "structure_from_the_learned_potentials": {"cell_angstrom": [10.5, 10.5, 31.0], "elements": "Si O O O O O O Si O Si O O Si O Si Si O O O O O O O Si O Si Si Si O Si O O Si O Si O O O Si Si O O O O O O Si Si O O O O O O Si Si O O O O O Si Si O O O O Si O Si O Si Hf O O Hf O O Hf Hf Hf O O Hf O O Hf O O O O O O Hf Hf O O Hf O O O O O O O O Hf O O Hf O O Hf Hf O O Hf O O O O O O Hf O Hf O O O Hf O O O Hf Hf Hf Hf O O O O O Hf Hf O Zr Zr Ra O O O O O O O Zr Zr Zr O Zr O O Ra O Ra O Ra O O Ra O Ra O O", "tags": "111010101010111010011001010101100011111010010110000111001101001101000001211112221112221121212212111211121112221221221211222121111212212121212222111111111111111111111111111111", "positions_angstrom": [[8.068, 3.472, 11.485], [1.484, 2.432, 11.686], [9.171, 7.044, 11.506], [4.388, 4.452, 6.033], [1.839, 7.748, 11.754], [7.135, 4.186, 5.966], [3.928, 8.91, 13.63], [8.097, 5.47, 6.342], [8.01, 9.624, 11.068], [2.338, 1.19, 5.777], [6.401, 0.936, 9.822], [5.652, 2.505, 7.41], [5.515, 7.327, 9.604], [7.048, 6.636, 9.796], [9.814, 5.643, 12.028], [0.326, 8.301, 8.402], [8.231, 6.672, 15.103], [5.387, 7.601, 8.011], [7.51, 8.94, 6.944], [5.643, 8.866, 10.18], [1.448, 8.239, 14.277], [2.685, 3.723, 7.745], [7.8, 0.941, 7.535], [0.336, 3.083, 10.736], [9.202, 10.196, 5.389], [6.438, 10.086, 10.755], [0.176, 9.542, 5.72], [1.645, 7.016, 13.19], [9.549, 5.746, 5.641], [2.787, 1.508, 11.322], [7.827, 4.076, 10.026], [5.148, 8.707, 5.749], [6.307, 1.23, 8.182], [0.181, 9.492, 7.334], [1.489, 9.082, 10.946], [4.551, 8.432, 16.69], [9.448, 8.236, 9.246], [4.527, 6.521, 10.504], [7.339, 5.24, 9.026], [5.132, 10.328, 6.005], [7.828, 1.397, 13.844], [1.743, 5.409, 5.805], [5.978, 4.854, 8.247], [0.126, 4.698, 10.946], [0.517, 6.892, 7.612], [3.191, 1.817, 9.759], [5.421, 9.495, 13.696], [0.481, 6.482, 6.038], [0.49, 7.967, 5.252], [2.345, 2.781, 5.32], [3.814, 0.568, 5.46], [5.906, 10.333, 12.3], [1.549, 8.74, 9.388], [9.378, 2.414, 11.323], [2.765, 4.144, 6.175], [6.256, 7.944, 6.68], [6.66, 2.97, 12.008], [6.422, 8.264, 14.005], [8.501, 5.274, 7.917], [3.853, 1.664, 12.498], [6.557, 0.323, 5.342], [7.849, 10.387, 6.273], [7.943, 8.193, 14.78], [8.872, 9.03, 13.706], [1.267, 0.123, 5.148], [0.802, 2.691, 9.242], [5.297, 0.058, 7.631], [2.272, 2.344, 8.491], [1.971, 1.234, 7.361], [5.749, 4.013, 6.856], [7.004, 6.656, 6.062], [9.165, 8.487, 10.791], [10.131, 2.322, 25.417], [4.879, 3.776, 21.549], [7.38, 4.087, 22.165], [0.681, 5.831, 21.691], [10.085, 4.052, 21.838], [3.734, 4.07, 25.844], [2.291, 7.569, 24.322], [4.882, 5.819, 25.41], [3.327, 4.258, 20.27], [5.343, 3.377, 14.654], [2.607, 10.462, 15.783], [10.13, 5.821, 25.426], [6.131, 5.82, 23.825], [6.173, 0.569, 25.791], [0.874, 2.424, 21.704], [7.219, 5.687, 20.166], [8.982, 7.572, 25.852], [6.264, 0.057, 17.726], [8.985, 0.578, 25.852], [4.454, 6.045, 20.543], [8.983, 4.07, 25.847], [4.88, 9.316, 25.416], [0.461, 9.201, 21.795], [0.881, 9.314, 23.84], [7.447, 2.361, 20.136], [8.459, 7.436, 20.472], [9.82, 7.484, 22.0], [0.924, 4.072, 25.79], [6.968, 7.542, 22.079], [4.141, 9.049, 21.111], [2.138, 4.107, 22.177], [3.409, 9.318, 24.028], [10.157, 0.696, 21.95], [2.15, 0.658, 22.257], [4.466, 0.004, 16.928], [8.661, 2.322, 24.028], [0.925, 0.571, 25.79], [7.547, 7.571, 24.318], [8.491, 7.517, 18.362], [3.733, 7.569, 25.842], [10.132, 9.32, 25.427], [5.953, 5.626, 21.721], [8.66, 9.323, 24.041], [3.405, 5.82, 24.027], [8.739, 4.124, 20.194], [0.888, 2.32, 23.834], [8.977, 0.569, 18.341], [7.397, 0.512, 22.098], [0.879, 5.824, 23.838], [3.412, 2.318, 24.033], [6.174, 4.076, 25.79], [6.237, 2.338, 21.754], [3.734, 0.567, 25.846], [5.961, 9.423, 21.621], [9.781, 5.901, 20.076], [4.11, 4.271, 18.372], [7.917, 9.117, 16.095], [7.548, 0.572, 24.324], [1.842, 7.568, 22.132], [8.659, 5.822, 24.037], [6.173, 7.566, 25.786], [8.845, 0.814, 20.471], [7.544, 4.072, 24.318], [3.184, 0.303, 20.569], [4.88, 2.319, 25.423], [5.405, 0.226, 14.749], [6.134, 2.326, 23.84], [2.917, 6.212, 13.681], [0.924, 7.572, 25.8], [6.134, 9.315, 23.833], [2.296, 4.069, 24.318], [2.297, 0.568, 24.319], [4.462, 5.689, 15.802], [3.346, 7.318, 15.541], [3.732, 3.826, 16.452], [10.236, 5.734, 16.755], [3.365, 0.051, 18.547], [1.508, 9.65, 20.17], [0.334, 6.045, 13.205], [0.439, 0.623, 13.812], [10.093, 2.38, 19.995], [1.786, 5.448, 19.998], [2.403, 2.31, 20.182], [7.888, 9.424, 18.087], [5.742, 1.937, 13.502], [9.194, 0.32, 13.016], [1.831, 3.634, 16.427], [2.164, 10.121, 14.011], [2.321, 10.387, 11.471], [10.415, 9.444, 11.354], [6.298, 6.203, 17.659], [1.995, 6.968, 16.797], [1.106, 1.478, 17.774], [9.311, 9.328, 20.337], [5.398, 5.682, 12.796], [8.583, 4.682, 12.486], [4.47, 2.001, 16.741], [2.885, 7.68, 19.202], [5.044, 0.87, 21.163], [7.308, 2.256, 16.921], [6.817, 8.944, 19.872], [8.558, 4.149, 18.169]]}, "structure_after_r2SCAN": {"cell_angstrom": [10.5, 10.5, 31.0], "elements": "Si O O O O O O Si O Si O O Si O Si Si O O O O O O O Si O Si Si Si O Si O O Si O Si O O O Si Si O O O O O O Si Si O O O O O O Si Si O O O O O Si Si O O O O Si O Si O Si Hf O O Hf O O Hf Hf Hf O O Hf O O Hf O O O O O O Hf Hf O O Hf O O O O O O O O Hf O O Hf O O Hf Hf O O Hf O O O O O O Hf O Hf O O O Hf O O O Hf Hf Hf Hf O O O O O Hf Hf O Zr Zr Ra O O O O O O O Zr Zr Zr O Zr O O Ra O Ra O Ra O O Ra O Ra O O", "tags": "111010101010111010011001010101100011111010010110000111001101001101000001211112221112221121212212111211121112221221221211222121111212212121212222111111111111111111111111111111", "positions_angstrom": [[8.15, 3.553, 11.501], [1.57, 2.488, 11.653], [9.273, 7.1, 11.507], [4.388, 4.452, 6.033], [1.931, 7.802, 11.74], [7.135, 4.186, 5.966], [4.062, 9.078, 13.619], [8.097, 5.47, 6.342], [8.083, 9.689, 11.03], [2.338, 1.19, 5.777], [6.435, 0.982, 9.797], [5.652, 2.505, 7.41], [5.536, 7.366, 9.622], [7.057, 6.65, 9.784], [9.941, 5.718, 12.06], [0.326, 8.301, 8.402], [8.337, 6.845, 15.086], [5.387, 7.601, 8.011], [7.51, 8.94, 6.944], [5.74, 8.916, 10.14], [1.568, 8.424, 14.249], [2.685, 3.723, 7.745], [7.8, 0.941, 7.535], [0.405, 3.144, 10.742], [9.202, 10.196, 5.389], [6.517, 10.138, 10.738], [0.176, 9.542, 5.72], [1.783, 7.15, 13.234], [9.549, 5.746, 5.641], [2.863, 1.55, 11.304], [7.922, 4.129, 10.021], [5.148, 8.707, 5.749], [6.307, 1.23, 8.182], [0.181, 9.492, 7.334], [1.569, 9.115, 10.919], [4.897, 8.738, 16.648], [9.466, 8.266, 9.258], [4.541, 6.589, 10.524], [7.344, 5.25, 9.039], [5.132, 10.328, 6.005], [7.942, 1.552, 13.75], [1.743, 5.409, 5.805], [5.978, 4.854, 8.247], [0.232, 4.756, 10.965], [0.517, 6.892, 7.612], [3.241, 1.856, 9.723], [5.559, 9.65, 13.656], [0.481, 6.482, 6.038], [0.49, 7.967, 5.252], [2.345, 2.781, 5.32], [3.814, 0.568, 5.46], [5.982, 10.452, 12.241], [1.574, 8.73, 9.357], [9.45, 2.486, 11.32], [2.765, 4.144, 6.175], [6.256, 7.944, 6.68], [6.716, 3.072, 11.958], [6.574, 8.437, 13.946], [8.501, 5.274, 7.917], [3.898, 1.678, 12.513], [6.557, 0.323, 5.342], [7.849, 10.387, 6.273], [8.093, 8.366, 14.735], [9.018, 9.132, 13.602], [1.267, 0.123, 5.148], [0.818, 2.708, 9.235], [5.297, 0.058, 7.631], [2.272, 2.344, 8.491], [1.971, 1.234, 7.361], [5.749, 4.013, 6.856], [7.004, 6.656, 6.062], [9.245, 8.555, 10.82], [10.7, 2.815, 25.39], [5.431, 4.266, 21.52], [7.931, 4.573, 22.139], [1.265, 6.304, 21.652], [10.666, 4.534, 21.825], [4.302, 4.564, 25.816], [2.86, 8.063, 24.295], [5.451, 6.312, 25.382], [3.898, 4.697, 20.2], [5.399, 3.663, 14.458], [2.818, 10.648, 15.77], [10.698, 6.314, 25.398], [6.7, 6.313, 23.798], [6.742, 1.062, 25.764], [1.438, 2.89, 21.67], [7.793, 6.177, 20.156], [9.55, 8.066, 25.825], [6.598, 0.447, 17.617], [9.554, 1.071, 25.824], [5.067, 6.479, 20.385], [9.551, 4.563, 25.82], [5.449, 9.81, 25.388], [1.003, 9.683, 21.781], [1.45, 9.808, 23.813], [7.969, 2.846, 20.113], [9.03, 7.925, 20.422], [10.38, 7.937, 21.975], [1.493, 4.566, 25.763], [7.518, 8.042, 22.036], [4.701, 9.545, 21.118], [2.718, 4.58, 22.151], [3.978, 9.811, 24.001], [10.698, 1.184, 21.958], [2.731, 1.156, 22.236], [4.8, 0.302, 16.85], [9.229, 2.816, 24.001], [1.494, 1.064, 25.763], [8.115, 8.065, 24.291], [9.023, 8.041, 18.337], [4.302, 8.062, 25.815], [10.701, 9.814, 25.4], [6.508, 6.119, 21.666], [9.228, 9.817, 24.014], [3.974, 6.313, 23.999], [9.306, 4.613, 20.196], [1.457, 2.814, 23.807], [9.341, 1.005, 18.311], [7.945, 1.018, 22.089], [1.448, 6.317, 23.811], [3.981, 2.812, 24.006], [6.743, 4.569, 25.763], [6.772, 2.825, 21.734], [4.303, 1.061, 25.819], [6.512, 9.92, 21.591], [10.357, 6.382, 20.042], [4.711, 4.533, 18.295], [8.12, 9.341, 16.008], [8.116, 1.066, 24.296], [2.408, 8.05, 22.094], [9.227, 6.316, 24.01], [6.742, 8.059, 25.759], [9.376, 1.271, 20.462], [8.113, 4.566, 24.291], [3.733, 0.783, 20.531], [5.449, 2.813, 25.395], [5.577, 0.389, 14.69], [6.703, 2.819, 23.812], [3.071, 6.388, 13.743], [1.492, 8.065, 25.773], [6.703, 9.809, 23.806], [2.864, 4.562, 24.29], [2.865, 1.062, 24.292], [4.871, 6.024, 15.75], [3.672, 7.6, 15.522], [4.078, 4.176, 16.378], [10.594, 6.178, 16.816], [3.835, 0.443, 18.526], [2.009, 10.188, 20.163], [0.476, 6.148, 13.212], [0.562, 0.781, 13.781], [10.628, 2.823, 19.996], [2.365, 5.878, 19.965], [2.951, 2.772, 20.148], [8.27, 9.88, 17.967], [5.845, 2.102, 13.517], [9.324, 0.465, 12.993], [2.194, 4.06, 16.438], [2.305, 10.309, 14.028], [2.399, 10.435, 11.384], [10.506, 9.52, 11.309], [6.68, 6.665, 17.699], [2.392, 7.331, 16.834], [1.51, 1.853, 17.79], [9.878, 9.811, 20.392], [5.624, 5.88, 12.921], [8.687, 4.758, 12.491], [4.664, 2.273, 16.542], [3.37, 8.16, 19.188], [5.628, 1.366, 21.036], [7.404, 2.876, 17.374], [7.381, 9.485, 19.84], [9.077, 4.608, 18.224]]}, "run_times": ["melt and quench of 2 cells with the learned potential PET-MAD, 64 runs (174 atoms): 2,303 to 6,166 s each on 4 vCPUs (AMD EPYC, Intel Xeon).", "r²SCAN relaxation, 127 runs (174 atoms): 258 to 2,136 s each on 16 vCPUs (AMD EPYC, Intel Xeon).", "HSE06 single point, 4 runs (174 atoms): 678 to 1,135 s each on 16 vCPUs (AMD EPYC)."]}